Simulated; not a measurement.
{"formula": "LaYTe3", "space_group": "Cmcm", "property": "point defect", "of": {"defect": "La vacancy"}, "method": {"name": "HSE06 supercell at one k-point, with the atoms held where r²SCAN+rVV10 left them after a search in PBEsol, and corrected for its size", "program": "VASP 6.6.1, with our DFT code for the band gap and the permittivities, and pydefect 0.10.1 for the correction", "known_error": "This sort of defect wasn't checked systematically, but donors' levels deeper than 0.1 eV were 0.3 eV from measured ones on average, and anion vacancies' 0.5 eV; it binds localised holes less deeply than our study in r²SCAN, by up to 2 eV in the widest gaps."}, "notes": ["Charges from +1 to −3 were calculated, in a supercell of 50 atoms whose images lie 10.9 Å apart. There, at one mean-value k-point, away from Γ, VASP relaxed 30 defect structures with PBEsol, and then, with r²SCAN+rVV10, the best at each charge that the defect held. A relaxation stops, often at its first step in the second functional, once it is predicted to gain under 4 meV more in the first or 8 meV in the second, and that gain is counted. One that runs out of steps may have up to 50 meV left. The size correction (after Kumagai and Oba) uses a static permittivity of 17 to 20 by axis.", "The remaining notes are on the crystal's structure and ground state.", "With spin–orbit coupling a gap in r²SCAN+rVV10 is usually too narrow, so it needn't be nearer the real one than the gap without."], "caution": "Some of these results are doubtful; see the notes after them.", "structure": {"cell": {"a": 4.362, "b": 14.216, "c": 10.85}, "sites": [["La", "4c", 0, 0.25, 0.25], ["Y", "4a", 0, 0, 0], ["Te", "4c", 0, 0.9134, 0.25], ["Te", "8f", 0, 0.3549, 0.562]], "relaxed_in": "r²SCAN+rVV10", "starting_structure": "a calculated one from the Alexandria database"}, "values": {"host_band_gap_eV": 0.57, "stable_charges": [0, -1, -2, -3], "further_charges_may_be_stable": true, "transition_levels": [{"charges": "0/-1", "above_valence_band_eV": null, "below_conduction_band_eV": null}, {"charges": "-1/-2", "above_valence_band_eV": 0.44, "below_conduction_band_eV": 0.13}, {"charges": "-2/-3", "above_valence_band_eV": 0.51, "below_conduction_band_eV": 0.06}]}, "ground_state": {"method": "r²SCAN+rVV10", "program": "our DFT code", "energy_above_hull_meV_per_atom": 5, "magnetic_order": "none"}, "notes_on_the_results": {"notes": ["VASP then ran HSE06 on four of the defect's structures and on the perfect cell, with the atoms held. Those are the states that were stable in r²SCAN or might become so, and the hybrid hasn't tested any other charge. The valence-band top is the perfect cell's highest level, moved by r²SCAN's step from its k-point to the true top, and the gap of 0.6 eV is HSE06's by our DFT code. These values leave out spin–orbit coupling, which narrows the ground state's gap by 0.17 eV.", "As the Fermi level rises through the gap, the defect's charge goes from 0 to −1, then −2, then −3. (0/−1) isn't settled: at a charge of 0, its hole might trap itself in so polar a crystal, and no distortion that would trap it was calculated. (−1/−2) lies 0.44 eV above the valence-band top and 0.13 eV below the conduction-band bottom. (−2/−3) lies 0.51 eV above the valence-band top and 0.06 eV below the conduction-band bottom. It isn't known whether the defect can turn positive.", "Counting from the valence-band top, the study from r²SCAN+rVV10's energies, in the same gap, has (0/−1) not settled; (−1/−2) unsettled at 0.24 eV; (−2/−3) at 0.54 eV. That study's energy at a charge of −2 isn't plain r²SCAN's, whose self-interaction tends to spread a carrier. The trapped hole's energy is taken from its orbital, as calculated in the same structure without that carrier.", "At a charge of −3, its 8 nearest Te (at first 3.19 to 3.70 Å away) move about 0.05 Å outwards. At a charge of −2, with one unpaired electron and 74% of the atoms' spin on two Te, its 8 nearest Te (at first 3.19 to 3.70 Å away) move by up to 0.3 Å outwards and 0.2 Å inwards. At a charge of −1, its 8 nearest Te (at first 3.19 to 3.70 Å away) move by up to 0.6 Å outwards and 0.2 Å inwards, and two Te have formed a bond of 2.87 Å.", "With self-interaction taken out, the study in r²SCAN traps a hole 0.54 eV from the valence-band top, at a charge of −2. Methods can differ by half an eV or more on such a carrier, even on one structure.", "At a charge of −1 or above, the vacancy's holes can bond the anions around it in many ways. So further starting structures brought those anions together, or moved one towards the empty site. The most promising new structures, if any, were also relaxed in r²SCAN+rVV10, and count where it finds them clearly lower. A still lower one isn't ruled out. Much of the conduction-band bottom lies on La, whose 4f levels r²SCAN+rVV10 misplaces, so the defect's levels are less sure than usual. That near the conduction-band bottom, and at so high a charge, (−1/−2) and (−2/−3) may not lie in the gap at all, given the error of the correction for the cell's size.", "The charge −2 is stable by only 0.04 eV, which is within this method's error, so it may not be stable at all.", "The remaining notes are on the crystal's structure and ground state.", "In r²SCAN+rVV10, a gap as narrow as this crystal's is often half the real one, or less."]}, "run_times": {"this_property": ["Our DFT code, r²SCAN single point, 2 runs (10 atoms): 12 s (48 k-points) and 18 s (108 k-points) on 4 vCPUs (AMD EPYC).", "Our DFT code, r²SCAN single point with band energies (10 atoms, 80 k-points, bands at 102 k-points): 14 s on 16 vCPUs (AMD EPYC).", "Our DFT code, r²SCAN single point with band energies (10 atoms, 80 k-points, bands at 19 k-points): 16 s on 4 vCPUs (AMD EPYC).", "Our DFT code, HSE06 single point with band energies (10 atoms, 48 k-points, bands at 1 k-point): 4.0 min on 16 vCPUs (AMD EPYC).", "Our DFT code, r²SCAN single point with band energies (10 atoms, 81 k-points, bands at 4 k-points): 12 s on 4 vCPUs (AMD EPYC).", "Our DFT code, r²SCAN DFPT Γ-point phonons, permittivity and Born charges with their ground state (10 atoms, 108 k-points, further k-points of its own for the field's response): 1.9 min on 16 vCPUs (AMD EPYC).", "pydefect, finite-size charge corrections, 42 runs: 2 to 4 s each on 4 vCPUs, summing to 1.7 min.", "Its runs, timed or not, include those on the perfect crystal, and the semilocal search for the defect's structures."]}}